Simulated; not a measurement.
{"formula": "LaSc3Au2", "space_group": "Pmc2_1", "property": "plasma frequency and Fermi velocity", "method": {"name": "r²SCAN", "program": "The DFT code and BoltzTraP2 26.3.1", "known_error": "In our tests on 28 metals, its plasma frequencies missed the measured ones by 13% in the median and were mostly too high, most of all in the magnets Fe and FeSn, at 1.7 and 2.6 times the measured."}, "notes": ["BoltzTraP2 interpolated the bands from 878 irreducible k-points. The sums over the Fermi surface are at 300 K, without spin–orbit coupling. The plasma frequency is Drude's, unscreened. All electrons are taken to have one mean free path λ, which isn't calculated. Correlations that make electrons heavier are left out."], "values": {"plasma_frequency_eV": 2.15, "rms_fermi_velocity_1e5_m_per_s": 2.25, "resistivity_times_mean_free_path_1e-16_ohm_m2": 26.1, "lowest_plasma_frequency_eV": 1.53, "highest_plasma_frequency_eV": 2.52, "resistivity_times_mean_free_path_along_best_axis_1e-16_ohm_m2": 18.9, "resistivity_times_mean_free_path_along_worst_axis_1e-16_ohm_m2": 46.0}, "structure": {"cell": {"a": 4.742, "b": 8.655, "c": 6.901}, "sites": [["La", "2a", 0, 0.0696, 0], ["Sc", "2a", 0, 0.3413, 0.36], ["Sc", "2b", 0.5, 0.1909, 0.6624], ["Sc", "2b", 0.5, 0.4369, 0.0277], ["Au", "2a", 0, 0.3584, 0.7525], ["Au", "2b", 0.5, 0.1683, 0.2669]], "relaxed_in": "r²SCAN", "starting_structure": "a calculated one from the Alexandria database"}, "ground_state": {"method": "r²SCAN", "program": "dft", "energy_above_hull_meV_per_atom": 62, "magnetic_order": "none"}, "notes_on_the_results": {"notes": ["The plasma frequency is 2.52 eV along c, 2.26 along a and 1.53 along b, with a root mean square of 2.15. On their own k-mesh, these sums have 0.82 states per eV and atom at the Fermi level.", "The resistivity times λ is 18.9 × 10⁻¹⁶ Ω m² along c, 24.9 along a and 46.0 along b, with a harmonic mean of 26.1."]}, "run_times": {"this_property": ["r²SCAN single point with band energies, 7 runs (12 atoms, 168 k-points): from 18 s (bands at 132 k-points) to 88 s (bands at 320 k-points) on 16 vCPUs, summing to 6.0 min.", "BoltzTraP2, band interpolation and Boltzmann transport, 4 runs (12 atoms, 8 bands): from 3 s (60 irreducible k-points) to 5 s (878 irreducible k-points) on 4 vCPUs (Intel Xeon), summing to 15 s.", "Together these used 98 vCPU-minutes."]}}